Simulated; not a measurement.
{"formula": "Er6IrI10", "space_group": "P-1", "property": "Mössbauer parameters", "of": {"nucleus": "193Ir"}, "method": {"name": "r²SCAN+rVV10", "program": "our DFT code", "known_error": "In our tests its isomer shifts missed 7 measured ones by 0.12 mm/s on average, of a range of 2.5, but none was in an alloy."}, "notes": ["The parameters are for atoms at rest. They are calculated with harder PAW data than usual. Velocities are for the γ ray of 73 keV. The splitting has the sign of eQVzz, for the ground level's tabulated quadrupole moment Q of +751 mb (Stone, IAEA, INDC(NDS)-0833, 2021).", "The hyperfine field rests on the calculated magnetic order, leaves out its orbital and dipolar parts, which can be as large, and isn't given as a value. It has hardly been tested at this nucleus, and may be several times off.", "The isomer shift is against Ir metal, from the density at the nucleus by a straight line that is fitted to the measured shifts of 7 sites. So few sites make the known error itself unsure, and five of them are complex ions, which we calculated in salts of our own choice. We have compared this nucleus's splitting with measurement in only one oxide, where they agreed. Any hyperfine field from the 4f moments of Er is left out.", "Spin–orbit coupling is left out, which can move the gradients at and beside Ir and I. In our tests it moved some heavy elements' by next to nothing, and Bi's in Bi₂Se₃ by over half.", "The gradients are those of the magnetic state, whose order, uneven filling of the orbitals or slight distortion can give a site a gradient or an asymmetry that the structure's symmetry forbids.", "In our repeats, our DFT code's and VASP's largest splittings of this nucleus differed by over a quarter in 8 of 34 crystals.", "The remaining notes are on the crystal's structure and ground state.", "Er is calculated as trivalent, with its 4f electrons held in the core, so their moment and levels are left out. Its PAW file is pslibrary's, regenerated with an added f projector that was set by agreement with VASP.", "The ground state's values with spin–orbit coupling are our DFT code's without it, plus the changes that VASP finds in r²SCAN, since our DFT code can't add it with our PAW files that hold 4f electrons in the core.", "r²SCAN+rVV10 can choose the wrong magnetic order, or give one to a crystal that really has none."], "caution": "The crystal's structure or ground state is in some doubt; see the notes after the results.", "values": {"sites": {"Ir": {"isomer_shift_mm_per_s": 3.41, "contact_hyperfine_field_T": null}}}, "structure": {"cell": {"a": 7.543, "b": 9.436, "c": 9.523, "alpha": 107.67, "beta": 97.14, "gamma": 105.06}, "sites": [["Er", "2i", 0.0295, 0.7185, 0.9169], ["Er", "2i", 0.1139, 0.0403, 0.7551], ["Er", "2i", 0.3552, 0.1274, 0.168], ["Ir", "1a", 0, 0, 0], ["I", "2i", 0.0876, 0.3742, 0.8169], ["I", "2i", 0.211, 0.7333, 0.6446], ["I", "2i", 0.2691, 0.0918, 0.4682], ["I", "2i", 0.3597, 0.46, 0.2767], ["I", "2i", 0.451, 0.8106, 0.093]], "relaxed_in": "r²SCAN+rVV10", "starting_structure": "a calculated one from the Materials Project"}, "ground_state": {"method": "r²SCAN+rVV10", "program": "our DFT code", "energy_above_hull_meV_per_atom": 0, "magnetic_order_without_4f_moments": "ferromagnetic", "kind_of_order_is_decided_in_this_method": false}, "notes_on_the_results": {"notes": ["At Ir the calculation gives a contact hyperfine field of −29.6 T, counted as positive along the crystal's net spin moment.", "By Löwdin's projections, Ir's d orbitals hold 7.88 electrons, and dxy + dx²−y² − (dxz + dyz)/2 − dz² is −0.01, with z along the axis of Vzz. These counts move charge from anions to cations, so they compare only between sites with like neighbours, and to about 0.03 electron. A positive imbalance makes Vzz more positive, but uneven p orbitals, which aren't counted, often outweigh it.", "The remaining notes are on the crystal's structure and ground state.", "The magnetic order is undecided, since no order with opposed spins was tried.", "The ground state's band edges weren't searched for again with spin–orbit coupling, so its gap with that may be too wide.", "In r²SCAN+rVV10, a gap as narrow as this crystal's is often half the real one, or less."]}, "run_times": {"this_property": ["Our DFT code, r²SCAN+rVV10 single point with electric field gradients (17 atoms, 80 k-points, spin-polarised, 800 eV cutoff): 5.9 min on 16 vCPUs (AMD EPYC).", "Our DFT code, r²SCAN+rVV10 single point (17 atoms, 80 k-points, spin-polarised): 2.2 min on 16 vCPUs (AMD EPYC).", "Together these used 2.2 vCPU-hours."]}}